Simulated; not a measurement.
{"formula": "Al6Ge5", "space_group": "R-3c", "property": "point defect", "of": {"defect": "C on Ge's site", "site": ["Ge", "12c", 0, 0, 0.1435]}, "method": {"name": "HSE06 supercell at one k-point, with the atoms held where r²SCAN left them after a search in PBEsol, and corrected for its size", "program": "VASP 6.6.1, with our DFT code for the band gap and the permittivities, and pydefect 0.10.1 for the correction", "known_error": "This sort of defect wasn't checked systematically, but donors' levels deeper than 0.1 eV were 0.3 eV from measured ones on average, and anion vacancies' 0.5 eV."}, "notes": ["An electron that might trap itself beside it wasn't sought. Only the nearest neighbours are listed, so longer bonds may be left out."], "values": {"host_band_gap_eV": 0.83, "stable_charges": [0], "transition_levels": []}, "structure": {"cell": {"a": 11.456, "c": 11.665}, "sites": [["Al", "36f", 0.0763, 0.2388, 0.4091], ["Ge", "12c", 0, 0, 0.1435], ["Ge", "18e", 0.3498, 0, 0.25]], "relaxed_in": "r²SCAN", "starting_structure": "a calculated one from the Materials Project"}, "ground_state": {"method": "r²SCAN", "program": "our DFT code", "energy_above_hull_meV_per_atom": 47, "magnetic_order": "none"}, "notes_on_the_results": {"notes": ["Charges from +2 to −2 were calculated, in a supercell of 66 atoms whose images lie 11.5 Å apart. There, at one mean-value k-point, away from Γ, VASP relaxed 14 defect structures with PBEsol, and then, with r²SCAN, the best at each charge that the defect held. A relaxation stops, often at its first step in the second functional, once it is predicted to gain under 4 meV more in the first or 8 meV in the second, and that gain is counted. One that runs out of steps may have up to 50 meV left. The size correction (after Kumagai and Oba) uses a static permittivity of 32 to 49 by axis. Of two sites it is on the one that is lowest at a charge of 0, by 0.24 eV in PBEsol. Its other charges were started only there, and on another site its levels may differ.", "VASP then ran HSE06 on three of the defect's structures and on the perfect cell, with the atoms held. Those are the states that were stable in r²SCAN or might become so, and the hybrid hasn't tested any other charge. The valence-band top is the perfect cell's highest level, moved by r²SCAN's step from its k-point to the true top, and the gap of 0.8 eV is HSE06's by our DFT code.", "The defect is neutral at every Fermi level, with no level found in the gap. No positive state was found to be stable in the gap. No negative state was found to be stable in the gap (though the crossing (0/−1) lies only 0.10 eV inside the conduction band).", "Counting from the valence-band top, the study from r²SCAN's energies, in the same gap, has no level in the gap.", "At a charge of 0, it has 3 Al at 2.04 Å and 1 Ge at 2.07 Å, where Ge had 1 Ge at 2.48 Å and 3 Al at 2.50 Å.", "The remaining notes are on the crystal's structure and ground state.", "At its size, the gap in r²SCAN is typically 20 to 40% too narrow, by our tests, and can be under half the real one."]}, "run_times": {"this_property": ["Our DFT code, r²SCAN single point (22 atoms, 3×3×3 k-mesh): 7 s on 4 vCPUs (AMD EPYC).", "Our DFT code, HSE06 single point with band energies (22 atoms, 54 k-points, bands at 6 k-points): 5.0 min on 16 vCPUs (AMD EPYC).", "Our DFT code, r²SCAN single point with band energies (22 atoms, 54 k-points, bands at 4 k-points): 11 s on 4 vCPUs (AMD EPYC).", "Our DFT code, r²SCAN DFPT Γ-point phonons, permittivity and Born charges with their ground state (22 atoms, 54 k-points, 250-point k-mesh for the density and further k-points of its own for the field's response): 2.5 min on 16 vCPUs (AMD EPYC).", "pydefect, finite-size charge corrections, 16 runs: 2 to 4 s each on 4 vCPUs (AMD EPYC), summing to 38 s.", "Its runs, timed or not, include those on the perfect crystal, and the semilocal search for the defect's structures."]}}